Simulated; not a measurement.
{"formula": "Mn2CoGe", "space_group": "Imm2", "property": "plasma frequency and Fermi velocity", "method": {"name": "r²SCAN", "program": "The DFT code and BoltzTraP2 26.3.1", "known_error": "In our tests on 28 metals, its plasma frequencies missed the measured ones by 13% in the median and were mostly too high, most of all in the magnets Fe and FeSn, at 1.7 and 2.6 times the measured."}, "notes": ["BoltzTraP2 interpolated the bands from 855 irreducible k-points. The sums over the Fermi surface are at 300 K, without spin–orbit coupling. The plasma frequency is Drude's, unscreened. All electrons are taken to have one mean free path λ, which isn't calculated. Correlations that make electrons heavier are left out.", "These are the figures of the magnetic order that is given, and can change much with that order.", "The remaining notes are on the crystal's structure and ground state.", "r²SCAN puts the magnetic metals Cr, Fe and Co too low in energy beside many of their compounds, so one that has been made can seem unstable, most of all where that element is among its competing phases.", "r²SCAN can give a metal moments that are too large, or that the real one lacks, and can choose the wrong order.", "r²SCAN's large moments on Mn made several metals' volumes over 5% too large in our tests."], "caution": "The crystal's structure or ground state is in some doubt; see the notes after the results.", "values": {"plasma_frequency_eV": 2.4, "rms_fermi_velocity_1e5_m_per_s": 2.17, "resistivity_times_mean_free_path_1e-16_ohm_m2": 21.2, "lowest_plasma_frequency_eV": 1.22, "highest_plasma_frequency_eV": 3.21, "resistivity_times_mean_free_path_along_best_axis_1e-16_ohm_m2": 12.7, "resistivity_times_mean_free_path_along_worst_axis_1e-16_ohm_m2": 55.0}, "structure": {"cell": {"a": 3.333, "b": 3.971, "c": 7.92}, "sites": [["Mn", "2a", 0, 0, 0], ["Mn", "2b", 0, 0.5, 0.2506], ["Co", "2a", 0, 0, 0.5024], ["Ge", "2b", 0, 0.5, 0.7565]], "relaxed_in": "r²SCAN", "starting_structure": "a calculated one from the Materials Project"}, "ground_state": {"method": "r²SCAN", "program": "dft", "energy_above_hull_meV_per_atom": 76, "magnetic_order": "antiferromagnetic"}, "notes_on_the_results": {"notes": ["The plasma frequency is 3.21 eV along b, 2.33 along a and 1.22 along c, with a root mean square of 2.40.", "The resistivity times λ is 12.7 × 10⁻¹⁶ Ω m² along b, 22.5 along a and 55.0 along c, with a harmonic mean of 21.2.", "The remaining notes are on the crystal's structure and ground state.", "The crystal's relaxation began in space group F-43m with 4 atoms in the primitive cell, and didn't keep that symmetry.", "Against the structure on which the magnetic orders were first compared, the lowest one's relaxation strains the crystal by up to 27.9%."]}, "run_times": {"this_property": ["r²SCAN single point with band energies, 6 runs (8 atoms, 840 k-points, spin-polarised): from 37 s (bands at 132 k-points) to 1.8 min (bands at 322 k-points) on 16 vCPUs (AMD EPYC), summing to 6.0 min.", "BoltzTraP2, band interpolation and Boltzmann transport, 3 runs (8 atoms, 10 bands): from 7 s (132 irreducible k-points) to 8 s (855 irreducible k-points) on 4 vCPUs (AMD EPYC), summing to 22 s.", "Together these used 98 vCPU-minutes."]}}